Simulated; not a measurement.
{"formula": "Sc3GaAl", "space_group": "Cmcm", "property": "electric field gradients and quadrupole couplings", "method": {"name": "r²SCAN", "program": "dft", "known_error": "In our tests on 74 crystals, none a known magnet or with a U, 83 quadrupole couplings lay typically 10% from the measured ones, but small ones can be far off, and in four salts with nearly degenerate d orbitals Fe's Mössbauer splittings were mostly 1.6 to 3 times too large."}, "notes": ["The gradients are for atoms at rest. Vzz is the tensor's principal value of largest size. A coupling is the size of eQVzz/h, for the isotope's tabulated quadrupole moment Q (Stone, IAEA, INDC(NDS)-0833, 2021). A site's number counts its element's sites in the structure's order.", "The gradients are those of the magnetic state, whose order, uneven filling of the orbitals or slight distortion can give a site a gradient or an asymmetry that the structure's symmetry forbids. Where it makes a site's atoms differ, the largest is given. An NQR line leaves out the hyperfine field of that order, which would split it.", "The remaining notes are on the crystal's structure and ground state.", "r²SCAN can give a metal moments that are too large, or that the real one lacks, and can choose the wrong order."], "caution": "Some of these results are doubtful; see the notes after them.", "values": {"sites": {"Sc1": {"Vzz_1e21_V_per_m2": -0.3, "asymmetry": 0.67, "isotope": "45Sc", "quadrupole_coupling_size_MHz": 1.61, "highest_NQR_line_MHz": 0.328}, "Sc2": {"Vzz_1e21_V_per_m2": -0.1, "asymmetry": 0.09, "isotope": "45Sc", "quadrupole_coupling_size_MHz": 0.53, "highest_NQR_line_MHz": 0.113}, "Sc3": {"Vzz_1e21_V_per_m2": 0.41, "asymmetry": 0.76, "isotope": "45Sc", "quadrupole_coupling_size_MHz": 2.16, "highest_NQR_line_MHz": 0.433}, "Ga": {"Vzz_1e21_V_per_m2": -1.52, "asymmetry": 0.13, "isotope": "69Ga", "quadrupole_coupling_size_MHz": 6.27, "highest_NQR_line_MHz": 3.14}, "Al": {"Vzz_1e21_V_per_m2": -0.48, "asymmetry": 0.09, "Vzz_axis": "along b", "isotope": "27Al", "quadrupole_coupling_size_MHz": 1.69, "highest_NQR_line_MHz": 0.507}}}, "structure": {"cell": {"a": 4.769, "b": 17.741, "c": 4.764}, "sites": [["Sc", "4c", 0, 0.0594, 0.25], ["Sc", "4c", 0, 0.2498, 0.25], ["Sc", "4c", 0, 0.4393, 0.25], ["Ga", "4c", 0, 0.654, 0.25], ["Al", "4c", 0, 0.8462, 0.25]], "relaxed_in": "r²SCAN", "starting_structure": "a calculated one from the Alexandria database"}, "ground_state": {"method": "r²SCAN", "program": "dft", "energy_above_hull_meV_per_atom": 83, "magnetic_order": "ferromagnetic", "kind_of_order_is_decided_in_this_method": false}, "notes_on_the_results": {"notes": ["By Löwdin's projections, Al's p orbital along the axis of Vzz holds 0.92 electrons, and the two across it 0.82 each on average. These counts move charge from anions to cations, so they compare only between sites with like neighbours, and to about 0.03 electron. In our tests an imbalance of under 0.2 electron followed the gradient poorly.", "At Sc1, Sc2, Sc3 and Ga, a coarser mesh of k-points may change the gradient by up to a quarter, or by 0.04 × 10²¹ V/m² where it is small.", "The remaining notes are on the crystal's structure and ground state.", "The magnetic order is undecided, since the lowest states are too close to rank with confidence."]}, "run_times": {"this_property": ["r²SCAN single point with electric field gradients, 2 runs (10 atoms, spin-polarised): 85 s (1,080 k-points) and 2.7 min (1,944 k-points) on 16 vCPUs (Intel Xeon).", "r²SCAN single point (10 atoms, 448 k-points, spin-polarised): 46 s on 16 vCPUs (Intel Xeon).", "Together these used 78 vCPU-minutes."]}}